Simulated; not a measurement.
{"formula": "Sr2P7Br", "space_group": "P2_13", "property": "band gap under pressure", "method": {"name": "r²SCAN, from cells of slightly less and more volume with the shape and atoms relaxed, at 0 K", "program": "dft", "known_error": "In our tests of r²SCAN on nine mostly stiff crystals without moments, the gap's dE/d ln V was on average 1.0 eV from the measured one and its dE/dP 7 meV per GPa, though a soft crystal's error per GPa can be many times that."}, "notes": ["The remaining notes are on the crystal's structure and ground state.", "The gap in r²SCAN is typically 20 to 30% too narrow, by our tests."], "caution": "Some of these results are doubtful; see the notes after them.", "values": {"gap_slope_with_pressure_meV_per_GPa": -24.5, "gap_slope_with_log_volume_eV": 0.81, "least_direct_gap_slope_with_log_volume_eV": 0.87, "hydrostatic_bulk_modulus_GPa": 32.9}, "structure": {"cell": {"a": 9.892}, "sites": [["Sr", "4a", 0.087, 0.087, 0.087], ["Sr", "4a", 0.3516, 0.3516, 0.3516], ["P", "4a", 0.5356, 0.5356, 0.5356], ["P", "12b", 0.0572, 0.3819, 0.2175], ["P", "12b", 0.1119, 0.77, 0.2021], ["Br", "4a", 0.9039, 0.9039, 0.9039]], "relaxed_in": "r²SCAN", "starting_structure": "a calculated one from the Materials Project"}, "ground_state": {"method": "r²SCAN", "program": "dft", "energy_above_hull_meV_per_atom": 0, "band_gap_eV": 2.4, "magnetic_order": "none"}, "notes_on_the_results": {"notes": ["With 2% less and more volume (steps of 0.02 in ln V), and the shape and atoms relaxed, the pressure changes by +0.69 and −0.62 GPa, which is a bulk modulus of 32.9 GPa.", "The r²SCAN gap changes by −17 meV when squeezed and by +16 meV when stretched, so dE/d ln V is 0.81 eV and dE/dP is −24.5 meV per GPa.", "The least direct gap changes by −18 meV when squeezed and by +17 meV when stretched, so its dE/d ln V is 0.87 eV and its dE/dP is −26.4 meV per GPa.", "Its elastic constants didn't settle whether the structure is mechanically stable, and these results are for it with its symmetry kept.", "A slope of under 1 eV in the volume is within the method's error, so even its sign is unsure."]}, "run_times": {"this_property": ["r²SCAN relaxation in a fixed cell, 3 runs (40 atoms, 54 k-points): from 47 s (4 steps) to 55 s (5 steps) on 16 vCPUs (AMD EPYC), summing to 2.6 min.", "r²SCAN single point with band energies, 3 runs (40 atoms, 3×3×3 k-mesh, bands at 27 k-points): 34 to 42 s each on 16 vCPUs (AMD EPYC), summing to 1.9 min.", "Together these used 71 vCPU-minutes."]}}